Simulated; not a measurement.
{"formula": "RuVCl6", "space_group": "P31m", "property": "effective masses", "method": {"name": "r²SCAN+U+rVV10 without spin–orbit coupling or phonons, as the bare bands' conductivity masses, averaged over each edge's carriers at 300 K", "program": "The DFT code and BoltzTraP2 26.3.1"}, "notes": ["A carrier's mass is the harmonic mean over directions.", "The distance to the next band is the least at one k-point, among the states within 0.1 eV of the edge.", "The masses are averaged over magnetic domains.", "A density-of-states mass is that of one band with both spins which would hold as many carriers.", "The moments are held in their order, which a real crystal may have lost at 300 K. Another order, even of nearly the same energy, can halve or double a heavy mass.", "These masses can depend strongly on the U, and with the same U two codes differed by a quarter in one of our tests. Real carriers in such a crystal may hop as small polarons, which are left out.", "Coordinates of k are in the reciprocal axes of the conventional cell.", "The remaining notes are on the crystal's structure and ground state.", "r²SCAN+U+rVV10 can choose the wrong magnetic order, or give one to a crystal that really has none."], "caution": "Some of these results are doubtful; see the notes after them.", "structure": {"cell": {"a": 6.096, "c": 5.779}, "sites": [["Ru", "1a", 0, 0, 0], ["V", "1a", 0, 0, 0.4863], ["Cl", "3c", 0.3056, 0, 0.7496], ["Cl", "3c", 0.6883, 0, 0.2403]], "relaxed_in": "r²SCAN+U+rVV10 (U = 1 eV on V)", "starting_structure": "a guess, made by putting other elements into another crystal's structure, and relaxing or resizing it with learned potentials"}, "values": {"electron_mass_mₑ": 4.0, "electron_masses_by_direction_mₑ": {"in the ab plane": 3.1, "along c": 11}, "electron_density_of_states_mass_mₑ": 3.2, "effective_density_of_conduction_states_at_300_K_per_cm3": 1.4e+20, "conduction_bottom_at": "L", "distance_to_the_next_conduction_band_of_its_spin_eV": 0.3, "distance_to_the_conduction_bottom_of_the_other_spin_eV": 1.5, "hole_mass_mₑ": 3.2, "hole_masses_by_direction_mₑ": {"in the ab plane": 3.7, "along c": 2.4}, "hole_density_of_states_mass_mₑ": 3.7, "effective_density_of_valence_states_at_300_K_per_cm3": 1.8e+20, "valence_top_at": "near k = (0.26, 0, 0)", "distance_to_the_next_valence_band_of_its_spin_eV": 0.76, "distance_to_the_valence_top_of_the_other_spin_eV": 0.56}, "ground_state": {"method": "r²SCAN+U+rVV10", "program": "dft", "energy_above_hull_meV_per_atom": 13, "magnetic_order": "ferrimagnetic", "kind_of_order_is_decided_in_this_method": false}, "notes_on_the_results": {"notes": ["HSE06 puts the conduction bottom at M, so the electrons' masses may differ from these.", "HSE06 puts the valence top at M, so the holes' masses may differ from these.", "The gap of these bands, 0.14 eV, is well under HSE06's, 1.59, but HSE06 can overstate the gaps of such compounds, so either may be the nearer.", "The real crystal may be a metal, without these band edges.", "The remaining notes are on the crystal's structure and ground state.", "The magnetic order is undecided, since the lowest states are too close to rank with confidence.", "The gap depends on the order: in r²SCAN+U+rVV10 and on the same k-points, another state, with opposed spins and no net moment, has a gap that is 0.19 eV wider.", "In its magnetic order, a distortion strains the crystal by up to 0.4% and shifts atoms by up to 0.03 Å, which is averaged out in the structure that is given.", "The crystal has moments on Ru, which has no U, and in our tests on such compounds so narrow a gap in r²SCAN+U+rVV10 was typically a seventh of HSE06's.", "The ground state leaves out spin–orbit coupling, which is strong on Ru, and can change or remove the moments, and with them the order and any gap."], "on_the_method": {"known_error": "We have no test on magnets or on bands as narrow as its electrons' and holes', whose masses depend strongly on the functional and the U, and whose real carriers often hop as small polarons."}}, "run_times": {"this_property": ["r²SCAN+U+rVV10 single point with band energies, 5 runs (8 atoms, 252 k-points, spin-polarised): from 23 s (bands at 320 k-points) to 40 s (bands at 90 k-points) on 16 vCPUs, summing to 2.6 min.", "BoltzTraP2, band interpolation and Boltzmann transport (8 atoms, 4 bands, 536 irreducible k-points): 5 s on 4 vCPUs (Intel Xeon).", "Together these used 43 vCPU-minutes."]}}